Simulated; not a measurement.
{"formula": "CuAg4", "space_group": "C2/m", "property": "Bader charges", "method": {"name": "r²SCAN, with Bader's analysis of the density", "program": "our DFT code", "known_error": "In our tests on over 100 crystals, our DFT code's and VASP's mean charges of an element differed by 0.01 e in the median, and by about 0.3 e at most, in perchlorates, where our DFT code's match a calculation with all the electrons."}, "notes": ["Sites are numbered by element in the order of the structure's list, and are given only where an element's atoms differ by 0.05 e or more.", "A Bader charge is not an oxidation state: in a salt it's usually smaller, and in an alloy it also counts how the atoms share the space.", "Our own script averages the atoms' charges, and gives any maximum of the density on a bond between two like atoms of a non-metal or metalloid to those atoms.", "Electrons between the atoms, as in an electride, count as an atom's unless the density has a maximum there."], "caution": "The crystal's structure or ground state is in some doubt; see the notes after the results.", "structure": {"cell": {"a": 9.584, "b": 2.898, "c": 11.763, "beta": 99.1}, "sites": [["Cu", "4i", 0.1719, 0, 0.0467], ["Ag", "4i", 0.0589, 0, 0.3392], ["Ag", "4i", 0.2345, 0, 0.7659], ["Ag", "4i", 0.3534, 0, 0.4471], ["Ag", "4i", 0.4692, 0, 0.1243]], "relaxed_in": "r²SCAN", "starting_structure": "a calculated one from the Open Quantum Materials Database"}, "values": {"mean_charges_e": {"Cu": 0.08, "Ag": -0.02}, "charges_of_unlike_sites_e": {"Ag1": 0.0, "Ag2": -0.02, "Ag3": 0.0, "Ag4": -0.06}, "mean_basin_volumes_Å3": {"Cu": 12.5, "Ag": 17.0}}, "ground_state": {"method": "r²SCAN", "program": "our DFT code", "energy_above_hull_meV_per_atom": 45, "magnetic_order": "none"}, "notes_on_the_results": {"notes": ["The remaining notes are on the crystal's structure and ground state.", "Another structure of this formula, one from OQMD in space group P4/nmm, lies 12 meV per atom below the crystal."]}, "run_times": {"this_property": ["Our DFT code, r²SCAN single point with Bader charges (10 atoms, 576 k-points): 17 s on 16 vCPUs (AMD EPYC)."]}}